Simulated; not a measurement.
{"formula": "CaPd6Pt6", "space_group": "Immm", "property": "plasma frequency and Fermi velocity", "method": {"name": "r²SCAN", "program": "The DFT code and BoltzTraP2 26.3.1", "known_error": "In our tests on 28 metals, its plasma frequencies missed the measured ones by 13% in the median and were mostly too high, most of all in the magnets Fe and FeSn, at 1.7 and 2.6 times the measured."}, "notes": ["BoltzTraP2 interpolated the bands from 8092 irreducible k-points. The sums over the Fermi surface are at 300 K, without spin–orbit coupling. The plasma frequency is Drude's, unscreened. All electrons are taken to have one mean free path λ, which isn't calculated. Correlations that make electrons heavier are left out."], "values": {"plasma_frequency_eV": 4.02, "rms_fermi_velocity_1e5_m_per_s": 3.15, "resistivity_times_mean_free_path_1e-16_ohm_m2": 10.8, "lowest_plasma_frequency_eV": 3.67, "highest_plasma_frequency_eV": 4.49, "resistivity_times_mean_free_path_along_best_axis_1e-16_ohm_m2": 9.42, "resistivity_times_mean_free_path_along_worst_axis_1e-16_ohm_m2": 12.7}, "structure": {"cell": {"a": 5.289, "b": 8.979, "c": 9.099}, "sites": [["Ca", "2a", 0, 0, 0], ["Pd", "4g", 0, 0.3478, 0], ["Pd", "4i", 0, 0, 0.348], ["Pd", "4j", 0.5, 0, 0.1984], ["Pt", "4h", 0, 0.2689, 0.5], ["Pt", "8k", 0.25, 0.25, 0.25]], "relaxed_in": "r²SCAN", "starting_structure": "a calculated one from the Alexandria database"}, "ground_state": {"method": "r²SCAN", "program": "dft", "energy_above_hull_meV_per_atom": 44, "magnetic_order": "none"}, "notes_on_the_results": {"notes": ["The plasma frequency is 4.49 eV along a, 3.84 along c and 3.67 along b, with a root mean square of 4.02. On their own k-mesh, these sums have 1.03 states per eV and atom at the Fermi level.", "The resistivity times λ is 9.42 × 10⁻¹⁶ Ω m² along a, 10.7 along b and 12.7 along c, with a harmonic mean of 10.8."]}, "run_times": {"this_property": ["r²SCAN single point with band energies, 25 runs (13 atoms, 256 k-points): from 23 s to 85 s (both of those: bands at 736 k-points) on 16 vCPUs, summing to 18 min.", "BoltzTraP2, band interpolation and Boltzmann transport, 5 runs (13 atoms): from 5 s (11 bands, 71 irreducible k-points) to 55 s (12 bands, 2,902 irreducible k-points) on 4 vCPUs (Intel Xeon), summing to 83 s.", "BoltzTraP2, band interpolation and Boltzmann transport (13 atoms, 12 bands, 8,092 irreducible k-points): 4.1 min on 32 vCPUs (AMD EPYC).", "Together these used 7.2 vCPU-hours."]}}